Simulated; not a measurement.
{"formula": "LaNi9Si3", "space_group": "C2/m", "property": "electric field gradients and quadrupole couplings", "method": {"name": "r²SCAN", "program": "our DFT code", "known_error": "In our tests on 74 crystals, 83 quadrupole couplings of various elements lay typically 10% from the measured ones, and within 25% four times in five, though small ones can be far off."}, "notes": ["The gradients are for atoms at rest. Vzz is the tensor's principal value of largest size. A coupling is the size of eQVzz/h, for the isotope's tabulated quadrupole moment Q (Stone, IAEA, INDC(NDS)-0833, 2021). A site's number counts its element's sites in the structure's order."], "caution": "Some of these results are doubtful; see the notes after them.", "structure": {"cell": {"a": 4.787, "b": 11.734, "c": 6.023, "beta": 110.3}, "sites": [["La", "2a", 0, 0, 0], ["Ni", "2c", 0, 0, 0.5], ["Ni", "8j", 0.1037, 0.3822, 0.2322], ["Ni", "8j", 0.1503, 0.1789, 0.344], ["Si", "2d", 0, 0.5, 0.5], ["Si", "4e", 0.25, 0.25, 0]], "relaxed_in": "r²SCAN", "starting_structure": "a calculated one from the Alexandria database"}, "values": {"sites": {"La": {"Vzz_1e21_V_per_m2": 3.31, "asymmetry": 0.8, "Vzz_axis": "towards a neighbouring Ni", "isotope": "139La", "quadrupole_coupling_size_MHz": 16.5, "highest_NQR_line_MHz": 3.29}, "Ni1": {"Vzz_1e21_V_per_m2": 4.07, "asymmetry": 0.63, "isotope": "61Ni", "quadrupole_coupling_size_MHz": 15.9, "highest_NQR_line_MHz": 8.48}, "Ni2": {"Vzz_1e21_V_per_m2": 1.65, "asymmetry": 0.66, "isotope": "61Ni", "quadrupole_coupling_size_MHz": 6.48, "highest_NQR_line_MHz": 3.46}, "Ni3": {"Vzz_1e21_V_per_m2": 2.44, "asymmetry": 0.66, "isotope": "61Ni", "quadrupole_coupling_size_MHz": 9.54, "highest_NQR_line_MHz": 5.11}, "Si1": {"Vzz_1e21_V_per_m2": -3.38, "asymmetry": 0.31}, "Si2": {"Vzz_1e21_V_per_m2": 2.43, "asymmetry": 0.04}}}, "ground_state": {"method": "r²SCAN", "program": "our DFT code", "energy_above_hull_meV_per_atom": 102, "magnetic_order": "none"}, "notes_on_the_results": {"notes": ["The gradient at Ni1, Ni2 and Ni3 is less sure than the known error says. In our repeats of gradients over 0.3 × 10²¹ V/m² that passed our other checks, our DFT code's and VASP's sizes differed by over a quarter at 17 of 48 sites of Ni and 12 of 44 of Ir, against 4% of all others.", "At Ni1, Ni2, Ni3, Si1 and Si2, a coarser mesh of k-points may change the gradient by up to a quarter, or by 0.04 × 10²¹ V/m² where it is small."]}, "run_times": {"this_property": ["Our DFT code, r²SCAN single point with electric field gradients, 2 runs (13 atoms): 28 s (640 k-points) and 67 s (1,323 k-points) on 16 vCPUs (Intel Xeon)."]}}